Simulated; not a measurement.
{"formula": "Ba3MgNb2O9", "space_group": "P-3m1", "property": "Seebeck coefficient against doping and temperature", "of": {"carriers": "electrons"}, "method": {"name": "Boltzmann equation at a constant relaxation time, on HSE06's bands with spin–orbit coupling, as our own script fitted them to its levels and r²SCAN's", "program": "The DFT code and BoltzTraP2 26.3.1"}, "notes": ["BoltzTraP2 interpolated the bands from 139 k-points that symmetry leaves distinct, and misses further points near the edges by about 2 meV.", "Each mass is that of one parabolic band with as many electrons and the same conductivity or Seebeck coefficient.", "The values without an axis are for grains of all orientations side by side.", "While one sign of carrier conducts, the coefficient depends on how the relaxation time changes with energy, and not on its length. The second set of values has scattering in proportion to the density of states, which in doped crystals missed measurements by more, nearly always falling short, and sometimes had the wrong sign.", "Doping only moves the Fermi level in the static crystal's bands, which is crude at 10²¹ per cm³. Phonon drag and polarons are left out, and whether the crystal can be so doped or so heated isn't calculated.", "The remaining notes are on the crystal's structure and ground state.", "In a wide-gap oxide of Ti, V, Nb, Ta, Mo or W, the gap in r²SCAN is typically 0 to 15% below the measured edge of absorption, by our tests."], "caution": "Some of these results are doubtful; see the notes after them.", "values": {"net_doping_per_cm3": [1e+18, 1e+19, 1e+20, 1e+21], "seebeck_coefficient_microvolt_per_K": {"300 K": [-498, -306, -164, -96], "600 K": [-678, -482, -300, -150], "900 K": [-757, -559, -365, -184]}, "seebeck_coefficient_with_scattering_by_density_of_states_microvolt_per_K": {"300 K": [-405, -213, -58, -41], "600 K": [-532, -336, -157, -74], "900 K": [-624, -427, -239, -109]}, "seebeck_coefficient_by_axis_microvolt_per_K": {"a": {"300 K": [-495, -304, -161, -96], "600 K": [-676, -480, -298, -152], "900 K": [-759, -561, -367, -189]}, "c": {"300 K": [-505, -314, -173, -96], "600 K": [-684, -487, -303, -145], "900 K": [-751, -553, -358, -172]}}, "conductivity_over_relaxation_time_1e18_per_ohm_m_s": {"300 K": [0.03, 0.29, 2.6, 25], "600 K": [0.025, 0.25, 2.5, 24], "900 K": [0.023, 0.23, 2.3, 22]}, "conductivity_over_relaxation_time_by_axis_1e18_per_ohm_m_s": {"a": {"300 K": [0.033, 0.32, 2.9, 26], "600 K": [0.028, 0.28, 2.7, 26], "900 K": [0.026, 0.26, 2.5, 24]}, "c": {"300 K": [0.023, 0.22, 2.1, 21], "600 K": [0.021, 0.21, 2.1, 20], "900 K": [0.019, 0.19, 1.9, 18]}}, "fermi_level_above_the_conduction_band_bottom_eV": {"300 K": [-0.08, -0.02, 0.07, 0.2], "600 K": [-0.24, -0.12, 0.01, 0.18], "900 K": [-0.43, -0.25, -0.07, 0.14]}, "conductivity_mass_in_electron_masses": {"300 K": [0.95, 0.97, 1.1, 1.1], "600 K": [1.1, 1.1, 1.1, 1.2], "900 K": [1.2, 1.2, 1.2, 1.3]}, "seebeck_mass_in_electron_masses": {"300 K": [1.0, 1.1, 1.5, 3.4], "600 K": [2.1, 2.1, 2.4, 3.1], "900 K": [2.6, 2.6, 2.6, 2.8]}, "highest_power_factor_over_relaxation_time_1e10_W_per_m_K2_s": {"300 K": 22, "600 K": 53, "900 K": 75}, "doping_at_that_power_factor_per_cm3": {"300 K": 1e+21, "600 K": 1e+21, "900 K": 1e+21}, "seebeck_coefficient_at_that_power_factor_microvolt_per_K": {"300 K": -96, "600 K": -150, "900 K": -184}, "with_a_coefficient_of_at_least_100_microvolt_per_K": {"highest_power_factor_over_relaxation_time_1e10_W_per_m_K2_s": {"300 K": 22}, "doping_at_that_power_factor_per_cm3": {"300 K": 9e+20}, "seebeck_coefficient_at_that_power_factor_microvolt_per_K": {"300 K": -100}}, "gap_of_these_bands_eV": 4.26}, "structure": {"cell": {"a": 5.785, "c": 7.1}, "sites": [["Ba", "1a", 0, 0, 0], ["Ba", "2d", "1/3", "2/3", 0.3331], ["Mg", "1b", 0, 0, 0.5], ["Nb", "2d", "1/3", "2/3", 0.8212], ["O", "3e", 0.5, 0, 0], ["O", "6i", 0.1718, 0.8282, 0.6745]], "relaxed_in": "r²SCAN", "starting_structure": "a measured one from the Crystallography Open Database"}, "ground_state": {"method": "r²SCAN", "program": "dft", "energy_above_hull_meV_per_atom": 0, "magnetic_order": "none"}, "notes_on_the_results": {"notes": ["The bands are r²SCAN's, corrected by a fit to HSE06's own levels at 37 k-points. Near the edges the fit misses a point that is left out of it by about 2 meV, on average.", "The bands have a gap of 4.26 eV, against a gap of 3.28 eV in r²SCAN with spin–orbit coupling.", "Within 0.3 eV of their bottom, the conduction bands have minima at Γ (one valley), at Γ (one valley, 0.14 eV higher) and at Γ (one valley, 0.19 eV higher).", "The highest power factor is sought among the dopings of 10¹⁷ to 10²¹ per cm³ that give the coefficient the carriers' own sign, and leave the Fermi level within 0.5 eV of the gap. At 300, 600 and 900 K it is still rising at one of those limits. At 300 K its coefficient is under 100 μV/K in size, so the carriers' own conduction of heat would leave a poor thermoelectric."], "on_the_method": {"known_error": "In our only tests with gaps over 1 eV in r²SCAN, on three oxides and TiCoSb, whose gaps reach 2.2 eV, it fell short of all 14 measured coefficients, typically by a third."}}, "run_times": {"this_property": ["r²SCAN+SOC single point with band energies, 5 runs (15 atoms, 4×4×4 k-mesh): from 9 s (bands at 6 k-points) to 28 s (bands at 70 k-points) on 16 vCPUs (AMD EPYC), summing to 83 s.", "Gaussian-process model of a hybrid's correction to the bands, 3 runs: 1 to 2 s each on 4 vCPUs (AMD EPYC), summing to 5 s.", "HSE06+SOC single point with band energies, 2 runs (15 atoms, 18 k-points, light settings): 89 s (bands at 13 k-points) and 1.8 min (bands at 18 k-points) on 16 vCPUs (AMD EPYC).", "BoltzTraP2, band interpolation and Boltzmann transport (15 atoms, 15 bands, 139 irreducible k-points): 5 s on 4 vCPUs (AMD EPYC).", "BoltzTraP2, band interpolation and search for valleys (15 atoms, 15 bands, 139 irreducible k-points): 2 s on 4 vCPUs (AMD EPYC).", "Together these used 75 vCPU-minutes."]}}